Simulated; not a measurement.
{"formula": "Sc3Bi2Sb", "space_group": "Immm", "property": "band gap", "method": {"name": "HSE06, without phonons or spin–orbit coupling, but for the values that name the coupling", "program": "dft", "known_error": "In our tests HSE06 closed several narrow gaps, of up to 0.3 eV, and an optical one of 0.75 eV. A zero can also be false where the real crystal has a lower symmetry."}, "values": {"band_gap_eV": 0.0, "band_gap_with_spin_orbit_eV": 0.0}, "structure": {"cell": {"a": 4.199, "b": 5.943, "c": 12.611}, "sites": [["Sc", "2a", 0, 0, 0], ["Sc", "4i", 0, 0, 0.3375], ["Bi", "4j", 0.5, 0, 0.1679], ["Sb", "2d", 0.5, 0, 0.5]], "relaxed_in": "r²SCAN+rVV10", "starting_structure": "a calculated one from the Alexandria database"}, "ground_state": {"method": "r²SCAN+rVV10", "program": "dft", "energy_above_hull_meV_per_atom": 8, "band_gap_eV": 0.0, "band_gap_with_spin_orbit_eV": 0.0, "magnetic_order": "none"}, "notes_on_the_results": {"notes": ["When HSE06 is made self-consistent with spin–orbit coupling, there is still no gap."]}, "run_times": {"this_property": ["HSE06 single point with band energies (6 atoms, 135 k-points, bands at 6 k-points): 20 s on 16 vCPUs (AMD EPYC).", "r²SCAN+SOC single point with band energies (6 atoms, 200 k-points, with a search for the band edges over many further k-points): 13 s on 16 vCPUs (AMD EPYC).", "HSE06+SOC single point with band energies (6 atoms, 135 k-points, bands at 3 k-points): 3.1 min on 16 vCPUs (AMD EPYC).", "r²SCAN single point, 2 runs (6 atoms): 6 s (64 k-points) and 10 s (540 k-points) on 4 vCPUs (AMD EPYC).", "r²SCAN single point with band energies (6 atoms, 320 k-points, bands at 233 k-points): 10 s on 16 vCPUs (AMD EPYC).", "Together these used 62 vCPU-minutes."]}}